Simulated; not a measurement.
{"formula": "Ca2Mg12Al7", "space_group": "P-3", "property": "optical response and colour of a metal", "method": {"name": "r²SCAN", "program": "dft", "known_error": "In our tests on 21 metals, its reflectance near 633 nm missed the measured one by 4 percentage points in the median, but by 19 to 28 in copper, TiN and AuAl₂, and in an earlier test by 38 in VN."}, "notes": ["The spectrum is that of independent particles, without local fields or spin–orbit coupling. The free electrons' damping isn't calculated, but taken as 0.1 eV. The transitions between bands are smeared by 0.1 eV, and their lifetimes, which would smooth peaks and dips, are left out.", "A reflectance is a flat surface's at normal incidence, and the colour is that of its mirror reflection in daylight. They and ε are means over polarisations. The film is free-standing and has that mean ε, and the sunlight is AM1.5G. The sphere is far smaller than the wavelength, and a value for a range is a mean over photon energy.", "The lowest plasmon is taken as the first energy at which ε₁ rises through zero with an ε₂ under 2, or under 5 if that zero is sharp. The strongest peak of energy loss can lie far higher. Over 8 eV ε₁ often grazes zero, so the plasmon can be many eV wide, and another zero could have counted. Its energy hasn't been tested against measurement."], "structure": {"cell": {"a": 12.568, "c": 3.317}, "sites": [["Ca", "2d", "1/3", "2/3", 0.2453], ["Mg", "6g", 0.0734, 0.4528, 0.7503], ["Mg", "6g", 0.0803, 0.2461, 0.2579], ["Al", "1a", 0, 0, 0], ["Al", "6g", 0.1346, 0.7107, 0.746]], "relaxed_in": "r²SCAN", "starting_structure": "a calculated one from the Alexandria database"}, "values": {"unscreened_plasma_energy_of_free_electrons_eV": 5.09, "least_unscreened_plasma_energy_over_polarisations_eV": 4.41, "polarisation_of_plasmon_and_onset": "along c", "lowest_plasmon_eV": 12.2, "interband_onset_eV": null, "reflectance_percent": {"450 nm": 78, "550 nm": 77, "633 nm": 76, "650 nm": 75}, "permittivity_at_633_nm": {"ε1": -24, "ε2": 32}, "interband_ε2": {"0.5 eV": 56, "0.75 eV": 35, "1 eV": 44, "1.25 eV": 48, "1.5 eV": 51, "2 eV": 30, "3 eV": 8.7, "5 eV": 1.7}, "plasmonic_quality_−ε1/ε2_at_633_nm": 0.75, "colour_CIELAB": {"L*": 90, "a*": 0, "b*": -1, "C*": 1}, "sunlight_absorbed_by_an_opaque_piece_percent": 25, "daylight_through_a_10_nm_film_percent": 13, "width_of_hyperbolic_range_eV": 0.0, "absorption_of_a_small_sphere_in_water_um2_per_um3": {"400 to 700 nm": 8.0, "700 to 1350 nm": 2.7}, "mean_interband_ε2_from_800_to_2500_nm": 45}, "ground_state": {"method": "r²SCAN", "program": "dft", "energy_above_hull_meV_per_atom": 66, "magnetic_order": "none"}, "notes_on_the_results": {"notes": ["The free electrons' plasma energy is 5.09 eV (4.4 across c and 6.2 along c). The plasmon is given for light polarised along c, where the crystal conducts best. With the transitions between bands, the lowest plasmon lies at 12.20 eV, where that polarisation's ε₁ rises through zero and ε₂, with the free electrons' part, is 0.08.", "Up to 8 eV, the mean ε₂ of the transitions between bands has a local peak of 50 at 1.4 eV. For light polarised along c, the ε₂ of the transitions between bands is already over 1 at 0.3 eV, the lowest energy that is looked at, so no onset is given. A clear window, in which it stays under 1 just above the plasmon, is looked for only where the plasmon lies under 5 eV.", "At 633 nm, depending on the polarisation, it reflects 75% across c and 77% along c, a contrast of 2 points.", "The absorption of a small sphere of it in water has no strong, clear peak between 0.5 and 5 eV, but rises to 164 μm² per μm³ by 5 eV. The sphere's plasmon needs ε₁ near −3.5 and a small ε₂.", "From 0.83 eV to 1.43 eV, ε₁ is negative for one polarisation and positive for another. But to count as hyperbolic it has to be larger in size than ε₂ in both, and no such range is 0.05 eV wide. Within that stretch it comes nearest at 1.01 eV, where ε is 12 + 45i across c and −36 + 51i along c."]}, "run_times": {"this_property": ["r²SCAN single point with independent-particle optics (21 atoms, 162 k-points, 222 bands, k·p interpolation between the k-points): 77 s on 16 vCPUs (AMD EPYC)."]}}